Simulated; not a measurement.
{"formula": "C20H40CuN6O6", "space_group": "P-1", "property": "band gap", "method": {"name": "HSE06, without phonons or spin–orbit coupling", "program": "dft", "known_error": "In our tests on nine magnetic oxides of copper, HSE06's gap was always wider than the measured one, by 1.4 eV on average."}, "notes": ["The least direct gap is taken within one spin.", "Excitations within a partly filled d shell can absorb light far below this gap.", "Coordinates of k are in the reciprocal axes of the conventional cell.", "The remaining notes are on the crystal's structure and ground state.", "r²SCAN binds monovalent Cu in oxides too weakly against divalent Cu and the metal, by about 0.1 eV for each Cu atom in our test against measurement. So it makes Cu₂O unstable against CuO and Cu, though the real one is stable.", "r²SCAN+rVV10 can choose the wrong magnetic order, or give one to a crystal that really has none."], "caution": "The crystal's structure or ground state is in some doubt; see the notes after the results.", "values": {"band_gap_eV": 3.62, "gap_type": "between opposite spins", "valence_top_at": "Γ", "conduction_bottom_at": "zone-boundary point k = (0.5, 0, 0.5)", "least_direct_gap_eV": 4.31, "least_direct_gap_at": "zone-boundary point k = (0, 0, 0.5)", "sizes_of_the_largest_moments_within_atomic_spheres_μB": {"Cu": 0.67}}, "structure": {"cell": {"a": 8.209, "b": 8.567, "c": 9.06, "alpha": 67.94, "beta": 69.28, "gamma": 75.88}, "sites": [["N", "2i", 0.0579, 0.0234, 0.7578], ["N", "2i", 0.1863, 0.7912, 0.0091], ["N", "2i", 0.3352, 0.1614, 0.0077], ["H", "2i", 0.0419, 0.0318, 0.2393], ["H", "2i", 0.0243, 0.4317, 0.3047], ["H", "2i", 0.0986, 0.4603, 0.0912], ["H", "2i", 0.0807, 0.3991, 0.8312], ["H", "2i", 0.0868, 0.198, 0.5151], ["H", "2i", 0.1104, 0.6914, 0.8688], ["H", "2i", 0.1383, 0.5884, 0.4198], ["H", "2i", 0.1541, 0.257, 0.6492], ["H", "2i", 0.1587, 0.8288, 0.5533], ["H", "2i", 0.2287, 0.7772, 0.2925], ["H", "2i", 0.2746, 1.0063, 0.4448], ["H", "2i", 0.2941, 0.8422, 0.9945], ["H", "2i", 0.3035, 0.5683, 0.1521], ["H", "2i", 0.3294, 0.9819, 0.7084], ["H", "2i", 0.3306, 0.5336, 0.6593], ["H", "2i", 0.3841, 0.5076, 0.9204], ["H", "2i", 0.4445, 0.4831, 0.369], ["H", "2i", 0.4704, 0.7534, 0.3922], ["H", "2i", 0.4545, 0.1695, 0.4925], ["H", "2i", 0.4992, 0.686, 0.8186], ["Cu", "1a", 0, 0, 0], ["C", "2i", 0.0454, 0.5282, 0.182], ["C", "2i", 0.0528, 0.1989, 0.6433], ["C", "2i", 0.1281, 0.7016, 0.3127], ["C", "2i", 0.1728, 0.6417, 0.1625], ["C", "2i", 0.2223, 0.7491, 0.8552], ["C", "2i", 0.2272, 0.9165, 0.7133], ["C", "2i", 0.2673, 0.8868, 0.5475], ["C", "2i", 0.392, 0.6292, 0.8202], ["C", "2i", 0.4318, 0.6006, 0.6538], ["C", "2i", 0.4392, 0.7695, 0.5138], ["O", "2i", 0.2627, 0.1369, 0.1606], ["O", "2i", 0.2519, 0.1517, 0.9188], ["O", "2i", 0.4884, 0.1973, 0.9418]], "relaxed_in": "r²SCAN+rVV10", "starting_structure": "a measured one from the Crystallography Open Database"}, "ground_state": {"method": "r²SCAN+rVV10", "program": "dft", "energy_above_hull_meV_per_atom": 215, "band_gap_eV": 1.61, "magnetic_order": "ferromagnetic", "kind_of_order_is_decided_in_this_method": false}, "notes_on_the_results": {"notes": ["The valence top is in the majority spin, and the conduction bottom in the other.", "The remaining notes are on the crystal's structure and ground state.", "The magnetic order is undecided, since the lowest states are too close to rank with confidence. The spins lie 8.2 Å or more apart and hardly couple, so they would be paramagnetic at all but the lowest temperatures."]}, "run_times": {"this_property": ["HSE06 single point with band energies (73 atoms, 12 k-points, bands at 6 k-points, spin-polarised): 59 s on 16 vCPUs (AMD EPYC)."]}}